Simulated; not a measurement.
{"formula": "Nb3V(PO4)6", "space_group": "P1", "property": "relaxed structure and formation energy", "method": {"name": "r²SCAN+U (U = 1 eV on V)", "program": "dft", "known_error": "On oxides and halides with a U in our tests, it missed measured formation enthalpies by 0.03 eV per atom and volumes by 1% on average. Its competing phases and elements may have used any of our builds. Put on one zero, their energies agreed within 0.13 meV per atom in nine of ten, but about one magnetic run in fifty ended in another state."}, "notes": ["A learned potential took the relaxation's first steps, and DFT finished it. No distortion of lower symmetry was looked for, except any that an order of spins or orbitals brings, so the crystal may be unstable against one.", "The hull is built from a list of measured and predicted phases of these elements, in the same method. Most of those were relaxed by a learned potential and then loosely by DFT, which in a few left the potential's cell as it was.", "The energies of the metals with a U, and of O₂, F₂ and Cl₂, each have a shift that is fitted to measured formation enthalpies.", "A label such as Nb1 counts that element's sites, in the structure's order.", "The formation energy is relative to bcc Nb, V's fitted energy, black P (measured enthalpies usually start from red P or else from white P, which lies higher) and O₂'s fitted energy.", "Our list of phases has no other structure of this formula, so none was compared.", "The relaxed crystal is itself among the listed phases, one from the Materials Project.", "In our tests on oxides, the gap in r²SCAN with a U missed measured ones by 0.5 eV on average, and was about as often too wide as too narrow.", "r²SCAN+U can choose the wrong magnetic order, or give one to a crystal that really has none.", "With a U, an order of the d orbitals can distort a crystal far more than it really does."], "caution": "Some of these results are doubtful; see the notes after them.", "structure": {"cell": {"a": 8.654, "b": 8.657, "c": 8.932, "alpha": 61.06, "beta": 61.07, "gamma": 60.02}, "sites": [["Nb", "1a", 0, 0, 0], ["Nb", "1a", 0.215, 0.2179, 0.3508], ["Nb", "1a", 0.7167, 0.7195, 0.8455], ["V", "1a", 0.5015, 0.5002, 0.4964], ["P", "1a", 0.1128, 0.3921, 0.6725], ["P", "1a", 0.3263, 0.8846, 0.1798], ["P", "1a", 0.3902, 0.8229, 0.6735], ["P", "1a", 0.6091, 0.3282, 0.1791], ["P", "1a", 0.821, 0.1144, 0.6724], ["P", "1a", 0.8832, 0.6093, 0.1812], ["O", "1a", 0.0587, 0.4291, 0.2041], ["O", "1a", 0.0677, 0.2272, 0.8414], ["O", "1a", 0.1197, 0.3668, 0.5096], ["O", "1a", 0.1433, 0.9394, 0.1466], ["O", "1a", 0.2291, 0.8602, 0.8458], ["O", "1a", 0.2893, 0.4035, 0.65], ["O", "1a", 0.3088, 0.0565, 0.2083], ["O", "1a", 0.3458, 0.7117, 0.3399], ["O", "1a", 0.3597, 0.0059, 0.5132], ["O", "1a", 0.4005, 0.6601, 0.6482], ["O", "1a", 0.4267, 0.3088, 0.2092], ["O", "1a", 0.4909, 0.8618, 0.0052], ["O", "1a", 0.572, 0.7884, 0.6977], ["O", "1a", 0.6063, 0.346, 0.3385], ["O", "1a", 0.6382, 0.4949, 0.0062], ["O", "1a", 0.6525, 0.2885, 0.6553], ["O", "1a", 0.7149, 0.5977, 0.346], ["O", "1a", 0.771, 0.1469, 0.1431], ["O", "1a", 0.7879, 0.9415, 0.6984], ["O", "1a", 0.8548, 0.6422, 0.0096], ["O", "1a", 0.8655, 0.0657, 0.8407], ["O", "1a", 0.9356, 0.773, 0.1461], ["O", "1a", 0.9408, 0.5717, 0.7011], ["O", "1a", 0.9996, 0.127, 0.5076]], "relaxed_in": "r²SCAN+U (U = 1 eV on V)", "before_relaxation": {"source": "a calculated one from the Materials Project", "space_group": "R3", "cell": {"a": 8.796, "c": 22.242}, "sites": [["Nb", "3a", 0, 0, 0], ["Nb", "3a", 0, 0, 0.2178], ["Nb", "3a", 0, 0, 0.4994], ["V", "3a", 0, 0, 0.7171], ["P", "9b", 0.0491, 0.6726, 0.7754], ["P", "9b", 0.0525, 0.3851, 0.2773], ["O", "9b", 0.0249, 0.197, 0.5531], ["O", "9b", 0.0259, 0.1979, 0.2677], ["O", "9b", 0.0266, 0.8297, 0.0533], ["O", "9b", 0.0283, 0.8314, 0.7698], ["O", "9b", 0.1598, 0.4651, 0.3331], ["O", "9b", 0.1607, 0.6887, 0.8317], ["O", "9b", 0.1625, 0.4684, 0.6164], ["O", "9b", 0.1637, 0.6965, 0.1168]]}}, "values": {"formation_energy_eV_per_atom": -2.697, "energy_above_hull_meV_per_atom": 0, "band_gap_eV": 1.52, "gap_is_direct": false, "least_direct_gap_eV": 1.54, "density_g_per_cm3": 3.11, "volume_Å3_per_atom": 14.14, "magnetic_order": "ferromagnetic", "kind_of_order_is_decided_in_this_method": false, "net_moment_μB_per_formula_unit": 2.0, "dimensions_of_bonding": 3, "is_polar": true, "nearest_neighbours_Å": {"P–O": 1.49, "Nb–O": 1.94, "V–O": 1.99}, "neighbours": {"Nb1, Nb2 and Nb3": "6 O at 1.94 to 1.99 Å [NbO₆ octahedron]", "V": "6 O (4 at 1.99 and 2 at 2.00 Å) [VO₆ octahedron]", "P1, P2, P3, P4, P5 and P6": "4 O at 1.49 to 1.55 Å", "O1, O2, O3, O4, O5, O7, O9, O11, O12, O13, O15, O18, O19, O20, O21, O22, O23 and O24": "1 P at 1.54 to 1.55 Å and 1 Nb at 1.94 to 1.99 Å (P–O–Nb 151 to 162°)", "O6, O8, O10, O14, O16 and O17": "1 P at 1.49 Å and 1 V at 1.99 to 2.00 Å (P–O–V 147 to 150°)"}, "lowest_mixture_of_other_formulas": [{"formula": "NbO(PO4)", "space_group": "P2_1/c", "share_of_atoms": 0.618, "formation_energy_eV_per_atom": -2.8, "structure_is_from": "the Materials Project"}, {"formula": "VP3O9", "space_group": "Cc", "share_of_atoms": 0.382, "formation_energy_eV_per_atom": -2.471, "structure_is_from": "the Materials Project"}], "energy_above_that_mixture_meV_per_atom": -23}, "notes_on_the_results": {"notes": ["The crystal's structure is within 0.1 Å of space group R3.", "The crystal's relaxation began in space group R3 with 34 atoms in the primitive cell, and didn't keep that symmetry.", "Through its 6 O, each Nb shares corners with 6 P. Through its 6 O, V shares corners with 6 P. Through its 4 O, each P shares corners with 3 Nb and 1 V.", "Without a learned potential's first steps, DFT ends in a similar structure, which isn't clearly lower.", "The magnetic order is undecided, since the lowest states are too close to rank with confidence. The spins lie 8.7 Å or more apart and hardly couple, so they would be paramagnetic at all but the lowest temperatures.", "Occupations of the d shells' natural orbitals, out of 1 for each spin, with U = 1 eV on V: V, majority 0.98 × 2, 0.21 × 2, 0.12 and minority 0.19 × 2, 0.09, 0.07 × 2.", "The electrons with a U may settle in several states, and this is the lowest that a search found in this cell. The orbitals with a U have less symmetry than the starting structure, and the atoms were free to follow.", "The band gap is indirect, from the zone-boundary point k = (0, 0.5, 0) to a point near k = (0.06, −0.17, 0.09). At their nearest, the two edges' k-points lie 0.26 Å⁻¹ apart. Both edges of the gap belong to the majority spin. The least direct gap within one spin lies at a point near k = (0.11, −0.18, 0.14). Here k is in the reciprocal axes of the conventional cell."]}, "run_times": {"relaxation_and_ground_state": ["The learned potential PET-OMat, first guess at the structure, which DFT may not use (34 atoms): 26 s on 4 vCPUs (AMD EPYC).", "r²SCAN+U single point, 2 runs (34 atoms, 25 k-points, spin-polarised): 24 to 27 s each on 16 vCPUs (AMD EPYC).", "r²SCAN+U search for the lowest filling of the orbitals, 6 runs (34 atoms, spin-polarised, light settings): from 60 s to 8.8 min (both of those: 8 k-points) on 4 vCPUs (AMD EPYC), summing to 34 min.", "r²SCAN+U single point, 44 runs: from 15 s (34 atoms, 3×3×3 k-mesh, light settings) to 77 s (68 atoms, 12 k-points, spin-polarised, light settings) on 16 vCPUs (AMD EPYC), summing to 28 min.", "r²SCAN+U relaxation, 12 runs (spin-polarised): from 40 s (34 atoms, 16 k-points, 6 steps) to 5.0 min (68 atoms, 60 k-points, 2 steps) on 16 vCPUs (AMD EPYC), summing to 31 min.", "r²SCAN+U single point with band energies, 3 runs (34 atoms, 120 k-points, spin-polarised): from 2.7 min (bands at 45 k-points) to 3.3 min (bands at 97 k-points) on 16 vCPUs (AMD EPYC), summing to 9.1 min.", "Together these used 21 vCPU-hours."]}}